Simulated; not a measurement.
{"formula": "Y2Ru3Al", "space_group": "R-3m", "property": "orbital make-up of the electronic states", "method": {"name": "r²SCAN, with Löwdin's projections of the states", "program": "our DFT code", "known_error": "In our tests on 61 crystals, our DFT code and VASP agreed within 0.05 eV on a centre and 1 point on a share nine times in ten, but another choice of orbitals often changes a share by 10 to 60% of itself, and typically moves a centre by 0.1 eV, or by 0.3 for an early metal's d and 0.7 for a metal's p."}, "notes": ["Our DFT code projects the states on free atoms' orbitals, made orthogonal by Löwdin's method, and our own script averages over energy, so counts and shares are approximate.", "A shell's centre is the mean energy of the middle 80% of its filled states, over all its element's atoms, and its marks are the means around their 10% and 90% points. Its count includes its share of the bonds, so a formally empty shell has one too.", "Energies are from the Fermi level, and states are counted down to −12 eV, or −17 for Y 4d and Al 3p. A shell may have gaps between its marks, so its centre is a mean and needn't be a level. Weight in a distant band can pull a mark far out, and the centre too.", "Densities of states are of both spins, and are converged to about 5%, except beside narrow peaks and in dips. Those at the Fermi level are averaged over about 0.1 eV, so beside a steep edge they take in its tail.", "The rest of the states lies in shells that aren't named, such as most elements' outer s, or in no orbital, as between the atoms. Most metals' empty p shells aren't projected on, so their neighbours' counts and shares take in part of that weight.", "The d shell of Y is wide enough to take in part of the neighbours' states, so its weight in the filled states and at the Fermi level can be too high.", "The remaining notes are on the crystal's structure and ground state.", "r²SCAN can give a metal moments that are too large, or that the real one lacks, and can choose the wrong order."], "caution": "The crystal's structure or ground state is in some doubt; see the notes after the results.", "values": {"filled_shells": {"Y 4d": {"electrons_per_atom": 2.1, "centre_eV": -2.24, "lower_mark_eV": -4.5, "upper_mark_eV": -0.5}, "Ru 4d": {"electrons_per_atom": 7.3, "centre_eV": -2.35, "lower_mark_eV": -4.1, "upper_mark_eV": -0.7}, "Al 3p": {"electrons_per_atom": 2.2, "centre_eV": -2.94, "lower_mark_eV": -4.6, "upper_mark_eV": -0.8}}, "states_at_the_fermi_level_per_eV_per_atom": 0.6, "mean_states_per_eV_per_atom_in_ranges_from_the_fermi_level": {"−1.5 to 0 eV": 0.92, "−0.3 to 0 eV": 0.64, "0 to 0.3 eV": 0.57, "0 to 1.5 eV": 0.77}, "shares_at_the_fermi_level_percent": {"Ru 4d": 53, "Y 4d": 25, "Al 3p": 8, "the rest": 15}, "states_at_the_fermi_level_per_eV_per_atom_of_its_element": {"Y 4d": 0.44, "Ru 4d": 0.63, "Al 3p": 0.27}}, "structure": {"cell": {"a": 5.43, "c": 12.693}, "sites": [["Y", "6c", 0, 0, 0.3756], ["Ru", "9d", 0.5, 0, 0.5], ["Al", "3a", 0, 0, 0]], "relaxed_in": "r²SCAN", "starting_structure": "a calculated one from the Alexandria database"}, "ground_state": {"method": "r²SCAN", "program": "our DFT code", "energy_above_hull_meV_per_atom": 0, "magnetic_order": "ferromagnetic", "kind_of_order_is_decided_in_this_method": false}, "notes_on_the_results": {"notes": ["Within 1.5 eV of the Fermi level the density of states, per eV and atom and averaged over about 0.1 eV, is highest (1.21) at the lower end of that range. Within 1.5 eV of the Fermi level it is lowest (0.48) at the upper end of that range.", "The remaining notes are on the crystal's structure and ground state.", "The magnetic order is undecided, since the lowest states are too close to rank with confidence.", "The ground state leaves out spin–orbit coupling, which is strong on Ru, and can change or remove the moments, and with them the order and any gap."]}, "run_times": {"this_property": ["Our DFT code, r²SCAN single point with density of states (6 atoms, 8×8×8 k-mesh, 15×15×15 k-mesh for the density of states, spin-polarised): 23 s on 16 vCPUs (AMD EPYC)."]}}